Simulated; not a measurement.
{"formula": "AgCuPtF6", "space_group": "P4_2nm", "property": "band gap under pressure", "method": {"name": "r²SCAN, from cells of slightly less and more volume with the shape and atoms relaxed, at 0 K", "program": "dft", "known_error": "In our tests of r²SCAN on nine mostly stiff crystals without moments, the gap's dE/d ln V was on average 1.0 eV from the measured one and its dE/dP 7 meV per GPa, though a soft crystal's error per GPa can be many times that."}, "notes": ["The slopes leave out spin–orbit coupling, which can change them.", "The remaining notes are on the crystal's structure and ground state.", "r²SCAN puts Cu's and Ag's filled d levels too high, so such a compound's gap is typically 1 to 2 eV too narrow, and can close."], "caution": "Some of these results are doubtful; see the notes after them.", "structure": {"cell": {"a": 4.989, "c": 9.993}, "sites": [["Ag", "2a", 0, 0, 0], ["Cu", "2a", 0, 0, 0.3258], ["Pt", "2a", 0, 0, 0.6675], ["F", "4c", 0.1749, 0.1749, 0.5103], ["F", "4c", 0.2057, 0.2057, 0.8068], ["F", "4c", 0.217, 0.217, 0.1819]], "relaxed_in": "r²SCAN", "starting_structure": "a calculated one from the Alexandria database"}, "values": {"gap_slope_with_pressure_meV_per_GPa": 6.9, "gap_slope_with_log_volume_eV": -0.52, "least_direct_gap_slope_with_log_volume_eV": -0.62, "hydrostatic_bulk_modulus_GPa": 74.3}, "ground_state": {"method": "r²SCAN", "program": "dft", "energy_above_hull_meV_per_atom": 119, "band_gap_eV": 0.59, "band_gap_with_spin_orbit_eV": 0.6, "magnetic_order": "none"}, "notes_on_the_results": {"notes": ["With 2% less and more volume (steps of 0.02 in ln V), and the shape and atoms relaxed, the pressure changes by +1.58 and −1.39 GPa, which is a bulk modulus of 74.3 GPa. Each 1% of volume changes a by 0.45% and c by 0.11%.", "The r²SCAN gap changes by +10 meV when squeezed and by −10 meV when stretched, so dE/d ln V is −0.52 eV and dE/dP is 6.9 meV per GPa.", "The least direct gap changes by +13 meV when squeezed and by −12 meV when stretched, so its dE/d ln V is −0.62 eV and its dE/dP is 8.3 meV per GPa.", "In this method a strain lowers the structure's energy, so it is mechanically unstable, and these results are for it with its symmetry kept.", "A slope of under 1 eV in the volume is within the method's error, so even its sign is unsure."]}, "run_times": {"this_property": ["r²SCAN relaxation in a fixed cell, 5 runs (18 atoms, 192 k-points): from 14 s (2 steps) to 25 s (5 steps) on 16 vCPUs (AMD EPYC), summing to 98 s.", "r²SCAN single point with band energies, 3 runs (18 atoms, 100 k-points): from 20 s (bands at 25 k-points) to 21 s (bands at 18 k-points) on 4 vCPUs (AMD EPYC), summing to 61 s.", "Together these used 30 vCPU-minutes."]}}